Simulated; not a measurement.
{"formula": "SnNbF6", "space_group": "C2/m", "property": "phonon spectrum", "method": {"name": "harmonic phonons by finite displacements in r²SCAN", "program": "Our DFT code for the forces and phonopy 4.13 for the interpolation, with our own scripts for the force constants and sums", "known_error": "In our tests of r²SCAN, 11 of 136 crystals with a measured structure had an imaginary mode, and in 7 crystals whose lowest mode was at 20i to 73i cm⁻¹, VASP's lay within 9 cm⁻¹ of it."}, "notes": ["The force constants are from frozen waves at 6 distinct wavevectors, on a superlattice that is at least 11 Å across.", "The LO–TO splitting is from Born charges and ε∞ found by perturbation theory in our DFT code with PBEsol+U, on the crystal as relaxed in PBEsol+U, with a U of 3.5 eV on Nb, so the longitudinal modes and the highest frequency are less sure than the rest.", "The optical frequencies at Γ are without the shift of the longitudinal modes.", "The zone's boundary is listed only where a wave doubles the cell.", "The dispersion's lines are in the reciprocal axes of the conventional cell, and run from Γ up to the wave that doubles the primitive cell. A point with * is interpolated, which is least sure for the lowest branches, and can make a real mode imaginary. At ζ = 0 the longitudinal modes have their shift for that direction.", "A negative frequency is an imaginary one.", "Wavevectors q are in the reciprocal axes of the conventional cell.", "The values leave out spin–orbit coupling.", "The remaining notes are on the crystal's structure and ground state.", "r²SCAN can choose the wrong magnetic order, or give one to a crystal that really has none."], "caution": "Some of these results are doubtful; see the notes after them.", "structure": {"cell": {"a": 9.697, "b": 6.296, "c": 5.795, "beta": 121.13}, "sites": [["Sn", "2a", 0, 0, 0], ["Nb", "2d", 0, 0.5, 0.5], ["F", "4i", 0.2825, 0, 0.1632], ["F", "8j", 0.0557, 0.2699, 0.3298]], "relaxed_in": "r²SCAN", "starting_structure": "a calculated one from the Alexandria database"}, "values": {"has_imaginary_modes": true, "most_imaginary_frequency_cm-1": -271, "most_imaginary_at": "q = (0, 0, 1/2)", "highest_frequency_cm-1": 619, "optical_frequencies_at_gamma_cm-1": [-22, 57, 69, 74, 92, 112, 116, 126, 129, 163, 175, 200, 213, 215, 218, 244, 363, 402, 441, 447, 598], "highest_longitudinal_frequency_at_gamma_cm-1": 614, "frequencies_at_zone_boundary_cm-1": {"q = (0, 0, 1/2)": [-271, -149, -22, 28, 37, 60, 70, 96, 101, 121, 129, 155, 157, 162, 207, 220, 224, 236, 268, 327, 455, 488, 576, 600], "q = (1/2, 1/2, 0)": [-262, -156, -24, 20, 39, 58, 72, 88, 104, 112, 126, 148, 154, 177, 212, 215, 228, 237, 265, 319, 458, 483, 577, 606], "q = (1, 0, 1/2)": [-258, -157, 19, 21, 35, 64, 80, 87, 106, 115, 122, 146, 162, 170, 208, 213, 218, 229, 269, 327, 476, 496, 575, 576], "q = (1/2, 1/2, 1/2)": [-88, -54, -32, 30, 43, 43, 74, 76, 107, 109, 119, 150, 156, 204, 206, 215, 226, 248, 339, 412, 448, 458, 460, 586], "q = (1, 0, 0)": [-74, -38, -36, -19, 39, 55, 66, 72, 83, 104, 121, 153, 175, 203, 204, 210, 223, 224, 249, 429, 447, 457, 462, 592]}, "dispersion_cm-1": {"(ζ, 0, 0)": {"ζ = 0": [-22, 0, 0, 0, 68, 69, 74, 112, 116, 126, 129, 148, 163, 185, 200, 213, 215, 244, 254, 363, 423, 447, 571, 598], "ζ = 1/4*": [-22, 7, 14, 37, 57, 58, 73, 109, 113, 114, 126, 138, 153, 188, 192, 215, 216, 234, 259, 349, 426, 447, 575, 593], "ζ = 1/2*": [-56, -32, -17, 10, 33, 53, 78, 80, 97, 119, 130, 138, 148, 174, 194, 214, 218, 224, 267, 343, 428, 450, 567, 588], "ζ = 3/4*": [-72, -41, -19, -17, 33, 61, 70, 74, 79, 119, 121, 144, 170, 178, 206, 206, 220, 224, 259, 383, 430, 454, 523, 590], "ζ = 1": [-74, -38, -36, -19, 39, 55, 66, 72, 83, 104, 121, 153, 175, 203, 204, 210, 223, 224, 249, 429, 447, 457, 462, 592]}, "(0, ζ, 0)": {"ζ = 0": [-22, 0, 0, 0, 57, 74, 75, 92, 116, 125, 129, 163, 175, 189, 200, 213, 215, 218, 244, 363, 402, 441, 598, 614], "ζ = 1/4*": [-172, -22, -8, 26, 43, 43, 60, 92, 101, 121, 144, 155, 158, 182, 205, 215, 220, 227, 239, 360, 427, 452, 593, 619], "ζ = 1/2*": [-249, -57, -17, 26, 34, 46, 67, 84, 101, 111, 138, 157, 161, 187, 197, 213, 215, 232, 255, 362, 434, 474, 581, 611], "ζ = 3/4*": [-188, -68, -15, -13, 29, 49, 61, 72, 91, 93, 139, 147, 149, 203, 204, 213, 217, 238, 265, 394, 440, 455, 534, 597], "ζ = 1": [-74, -38, -36, -19, 39, 55, 66, 72, 83, 104, 121, 153, 175, 203, 204, 210, 223, 224, 249, 429, 447, 457, 462, 592]}, "(0, 0, ζ)": {"ζ = 0": [-22, 0, 0, 0, 69, 74, 91, 102, 112, 126, 129, 144, 163, 200, 212, 213, 215, 224, 244, 363, 404, 447, 591, 598], "ζ = 1/8*": [-77, -19, 15, 16, 28, 62, 75, 100, 101, 119, 127, 144, 153, 192, 211, 216, 218, 234, 248, 353, 416, 455, 587, 600], "ζ = 1/4*": [-190, -76, -18, 24, 35, 50, 55, 99, 109, 111, 128, 130, 161, 185, 207, 217, 221, 247, 251, 339, 436, 471, 581, 601], "ζ = 3/8*": [-251, -132, -20, 27, 39, 58, 64, 95, 104, 119, 127, 139, 163, 173, 206, 221, 221, 241, 264, 330, 450, 483, 578, 600], "ζ = 1/2": [-271, -149, -22, 28, 37, 60, 70, 96, 101, 121, 129, 155, 157, 162, 207, 220, 224, 236, 268, 327, 455, 488, 576, 600]}}, "density_of_states": {"bin_width_cm-1": 40, "percent_of_modes": [7, 12, 11, 11, 5, 15, 5, 1, 3, 1, 3, 5, 1, 1, 6, 1], "percent_imaginary": 11.8}, "mean_frequency_cm-1": null, "zero_point_energy_meV_per_atom": null, "vibrational_entropy_J_per_K_mol_atoms": null, "isochoric_heat_capacity_J_per_K_mol_atoms": null}, "ground_state": {"method": "r²SCAN", "program": "our DFT code", "energy_above_hull_meV_per_atom": 99, "magnetic_order": "ferromagnetic", "kind_of_order_is_decided_in_this_method": false}, "notes_on_the_results": {"notes": ["There are imaginary modes at 6 of the 6 wavevectors that were calculated. The lowest calculated mode is 271i cm⁻¹ at q = (0, 0, 1/2). It has 82% of its kinetic energy on F and 18% on Sn. F moves furthest. So the crystal, as calculated, would distort at 0 K.", "The sums over the modes don't count as values, since they need every mode to be real. With every imaginary mode, which is 11.8% of all, taken as a real one of the same size, the sums over the zone give a mean frequency of 205 cm⁻¹, a zero-point energy of 38.2 meV per atom, and at 298 K an entropy of 35.9 and a heat capacity of 22.3 J/(K·mol of atoms).", "The forces are those of its calculated ferromagnetic order at 0 K.", "The remaining notes are on the crystal's structure and ground state.", "The crystal's relaxation began in space group Fm-3m with 8 atoms in the primitive cell, and didn't keep that symmetry.", "The magnetic order is undecided, since the lowest states are too close to rank with confidence.", "The gap depends on the order: in r²SCAN and on the same k-points, another state, with opposed spins and no net moment, has a gap that is 0.16 eV wider.", "Without a U, the gap in r²SCAN of a compound with moments on an open d shell can be several times too narrow."]}, "run_times": {"this_property": ["Our DFT code, r²SCAN single point, 69 runs (spin-polarised): from 13 s (8 atoms, 384 k-points) to 2.4 min (16 atoms, 192 k-points) on 16 vCPUs, summing to 64 min.", "Our DFT code, PBEsol+U single point, 3 runs (spin-polarised): from 14 s (8 atoms, 252 k-points) to 22 s (32 atoms, 16 k-points) on 4 vCPUs (AMD EPYC), summing to 53 s.", "Our DFT code, PBEsol+U single point (32 atoms, 72 k-points, spin-polarised): 24 s on 16 vCPUs (AMD EPYC).", "Our DFT code, PBEsol+U search for the lowest filling of the orbitals (32 atoms, 9 k-points, spin-polarised, light settings): 4.8 min on 4 vCPUs (AMD EPYC).", "Our DFT code, PBEsol+U relaxation, 2 runs (32 atoms, 16 k-points, spin-polarised): 13 s (2 steps) and 44 s (12 steps) on 16 vCPUs (AMD EPYC).", "Our DFT code, PBEsol+U single point with band energies (8 atoms, 252 k-points, bands at 135 k-points, spin-polarised): 27 s on 16 vCPUs (AMD EPYC).", "Our DFT code, PBEsol+U single point with band energies, 2 runs (8 atoms, 252 k-points, spin-polarised): 13 s (bands at 8 k-points) and 16 s (bands at 40 k-points) on 4 vCPUs (AMD EPYC).", "Our DFT code, PBEsol+U DFPT permittivity and Born charges with their ground state (8 atoms, 105 k-points, further k-points of its own for the field's response, spin-polarised): 27 s on 16 vCPUs (AMD EPYC).", "phonopy, phonon spectrum and thermal properties from given force constants (8 atoms): 3 s on 4 vCPUs (AMD EPYC).", "phonopy, phonon density of states from given force constants (8 atoms): 2 s on 4 vCPUs (AMD EPYC).", "phonopy, phonon dispersion from given force constants (8 atoms): 2 s on 4 vCPUs (AMD EPYC).", "Together these used 18 vCPU-hours."]}}